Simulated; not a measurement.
{"film": "amorphous La₂Hf₂O₇", "gas": "H₂O", "bond": "Hf–O", "reaction": "Hf–O + H₂O → Hf–OH + H–O", "method": "Plane-wave PAW DFT in VASP 6.6.1, at Γ, in fixed periodic cells with one molecule and no spin. The learned potential PET-MAD, with D3(BJ), proposed paths from each bond's roomiest sides, chose the bonds that DFT repeats, and chose the optimiser's steps. r²SCAN+rVV10 converged every minimum and saddle on its own forces at 400 eV, and relaxed down both sides of each saddle. Vibrations, and the energies that an outcome or a doubt quotes, are also at those settings. The other energies are single points at those structures, at 600 eV and with harder PAW datasets for most non-metals, in r²SCAN+rVV10, r²SCAN, rev-vdW-DF2 and PBE0-D3(BJ), of which the last three may prefer other structures. The top and the products were also tried as a triplet and with opposed spins, in r²SCAN+rVV10.", "cells": "The film is modelled by 6 periodic cells, with no surface, which were chosen from 8 for a low energy and a wide gap. First the learned potential PET-MAD-S 1.6 quenched them from the melt at a median of about 80 K/ps, with springs to keep hot anions from pairing. r²SCAN, in an earlier build of our DFT code, then aged each by keeping whichever of over 100 local disturbances lowered it, and r²SCAN+rVV10 relaxed it to zero stress. This record uses 2 of them, with their atoms relaxed again in VASP.", "atoms_in_a_cell": {"Hf": 20, "La": 20, "O": 70}, "check_against_measurements": "These reactions missed our check against the literature, which is thin, and covers only H₂O and H₂ at Si–O, Ge–O, Si–Si and Si–N. With zero-point energies, r²SCAN+rVV10's lowest energies of reaction were 0.5 to 1.6 eV under four measured enthalpies, in silica, a sodium silicate and amorphous silicon, with one sign right. That mean error of 1.1 eV, or 530% of their size, misses both our first mark of 35% and the looser 0.3 eV that replaced it. Looking afterwards, we found each measured value between our lowest and typical ones, so these quickly made cells' most strained bonds are probably weaker than those that such measurements see. Only two of three measured orders were right, as H₂ came out harder to free from silicon than from its nitride. Two barriers met their mark of 25% on average, which says little: H₂'s release from silicon was 36% too high, and SiO₂'s typical barrier for H₂O matched a value that a model only extrapolates from the growth of cracks.", "known_errors": "In 14 such reactions of small molecules, all four functionals put the top too low against CCSD(T), by 0.16 to 0.23 eV on average (12 to 18%). So their agreement doesn't bound the error, and a rate may be 10³ to 10⁴ times too high at 25 °C, though tunnelling would raise the true one. Their energies of reaction were 0.03 to 0.05 eV off (4 to 8%). At 26 bonds in films, none of them a sulphide or selenide, our second DFT code agreed in r²SCAN+rVV10 to about 0.01 eV (1 to 2%). So did a 2×2×2 mesh, but for In₂O₃ and silicon's Si–Si, where it was 0.05 to 0.08 eV higher (3 to 13%). The search can miss the molecule's lowest pose near a bond, which leaves a barrier too low. The rest is by the learned potential. In a cell twice as wide, tops moved by 0.05 eV on average (3%) and products by 0.08 eV (13%), mostly down. The choice of random bonds leaves a typical value unsure by about 0.2 eV (11% of a top, and 27% of an energy of reaction), and a lowest value depends on these cells' few most strained bonds. The search is less sure in a film with a metal. In three of six such cases, twice the effort found a top or products 0.3 to 0.4 eV lower (about half the lowest values' mean size). It moved medians by up to 0.4 eV (45% of their mean size) for H₂O, and by up to 1.9 eV (160%) for HBr in Al₂O₃, so a large molecule's typical values in a dense film mean little.", "definitions": "The molecule H–Y splits across one of the film's bonds M–X, to give M–Y and X–H. Here M is Hf, X is O, and Y is the molecule's O. At a metal, Y usually ends among several cations, of which M is only one and needn't be the nearest, so a film's different bonds can give much the same products. Energies over the free gas include the strain of making room in a cell of fixed volume, which a surface would spare, and which can outweigh the bonds' own energies in a dense film or for a large molecule. The molecule reacts alone, inside the film. A second molecule, a surface, a charge or a radical can lower the barrier greatly. Other reactions, as where H goes to an atom that isn't bonded to M, weren't searched, and may be easier or end lower. These products too may lie lower once they have moved further apart. The top is the path's highest saddle, and the barrier counts from the lowest minimum found before it, which is usually the intact molecule near the bond or bound to M. Its way through the film to that minimum isn't included, and may be the slower step. The potential also proposed other forms of the molecule and of the products near the path's two ends, and the ways between those and the path weren't followed. The energy of reaction is that of the products' lowest form found. Where the film relaxed lower once the gas was taken away, energies count from that. Rates are for one bond, by harmonic transition-state theory, with no tunnelling or back reaction. Only the molecule, M, X and X's own H vibrate, none more softly than 60 cm⁻¹. A prefactor goes with the barrier as given, and so holds the zero-point term. The rate at 1 bar is the rate once there times the chance that a molecule is there, in equilibrium with an ideal gas, and free energies have each gas at 1 bar. The film needn't last at these temperatures.", "search": "The cells have 239 such bonds. The potential searched 16 at random, and 16 more whose tops or products were their cell's lowest in a quicker look at the rest. At the random ones it found a saddle at 6, the molecule splitting at another bond first at 3, other bonds reacting too or instead at 2, products that didn't last at 2, the molecule falling apart once it was put there at 2 and no path at 1. Those counts aren't DFT's.", "summary_eV": {"the lowest top over the free gas": {"note": "Of the 2 bonds studied, the molecule falls apart with no barrier once it's put there at 1 and falls apart from a start with the bond already open at 1. The lowest start from which it falls apart lies about 0.4 eV under the free gas, in r²SCAN+rVV10. By the potential, the molecule splits at another bond first at 3 of 16 random bonds, so it may have easier ways to react."}, "the barrier at the bond with the lowest top": {"note": "Of the 2 bonds studied, the molecule falls apart with no barrier once it's put there at 1 and falls apart from a start with the bond already open at 1. By the potential, the molecule splits at another bond first at 3 of 16 random bonds, so it may have easier ways to react."}, "the lowest energy of reaction": {"r²SCAN+rVV10": -1.83, "r²SCAN": -1.55, "rev-vdW-DF2": -1.55, "PBE0-D3(BJ)": -1.77, "note": "M and X stay bonded. It isn't known whether the film goes back to what it was once the gas is taken away."}, "a typical top over the free gas": {"note": "Of the 1 typical bond studied, the molecule falls apart from a start with the bond already open at 1."}, "a typical barrier": {"note": "None is given at a metal, where it would mostly measure dragging a bound molecule from another cation to a crowded bond."}}, "methods_agree_on": {"the sign of the lowest energy of reaction": true, "the sign of a typical energy of reaction": true, "the order of their energies of reaction": false}, "bonds": [{"cell": 1, "atoms_M_and_X": [1, 52], "chosen_for": "being typical", "no_result": "r²SCAN+rVV10 gave no result here. The search hadn't ended after 8 DFT calculations."}, {"cell": 1, "atoms_M_and_X": [15, 75], "chosen_for": "low products", "outcome": "r²SCAN+rVV10's search for the path failed here. The search hadn't ended after 35 DFT calculations. A separate relaxation, from the potential's products, did converge, and only those products are given. M and X stay bonded in the products.", "over_the_free_gas_and_the_bare_film_eV": {"products": {"r²SCAN+rVV10": -1.83, "r²SCAN": -1.55, "rev-vdW-DF2": -1.55, "PBE0-D3(BJ)": -1.77}}, "r²SCAN+rVV10": {"zero-point_energies_to_add_eV": {"products": 0.11}, "bare_film": {"M's_neighbours_Å": "O 2.00, O 2.04, O 2.06, O 2.11, O 2.15, O 2.31", "X's_neighbours_Å": "Hf 2.04, Hf 2.06, La 2.50", "angles_at_X_from_M_degrees": [104, 108], "distances_Å": {"M–X": 2.04}, "Bader_charges": {"M": 2.59, "X": -1.32}, "gap_at_Γ_eV": {"r²SCAN+rVV10": 4.2, "PBE0-D3(BJ)": 5.87}}, "products": {"distances_Å": {"M–X": 2.22, "M–Y": 2.2, "Y–H": 3.6, "X–H": 1.01}, "Bader_charges": {"M": 2.6, "X": -1.4, "Y": -1.37, "H": 0.65}, "Y's_neighbours_Å": "H 0.99, Hf 2.20, Hf 2.25, La 2.65", "other_bonds_changed": {"made": {"Hf–O(Y)": 1, "La–O": 1, "La–O(Y)": 1}, "parted": {"Hf(M)–O": 1, "La–O": 1}}, "gap_at_Γ_eV": {"r²SCAN+rVV10": 4.25, "PBE0-D3(BJ)": 6.11}}, "atoms_about_M_in_the_products_Å": "Hf(M) 0.00 0.00 0.00; O 1.15 0.53 -1.50; O -1.00 1.77 -0.32; O -1.08 -0.94 -1.48; O 1.06 0.74 1.64; O(Y) -1.78 -0.68 1.09; O(X) 0.98 -1.75 0.93; H -2.28 -1.27 0.48; H(H) 1.17 -2.70 0.66; O 1.34 -2.18 -1.90; Hf 2.50 -0.72 2.14; La -0.77 -2.30 2.93; Hf -3.04 0.62 2.42; O -1.60 -0.20 3.62; O -3.65 1.45 0.52; O -3.26 -2.65 -0.32; O 1.43 -1.60 3.78; O 1.58 -4.33 0.29; Hf 1.15 -4.19 -1.66; O -3.02 -2.89 2.40; O 3.48 -2.51 2.33", "rates": {"25 °C": {"free_energy_of_reaction_eV": -1.27}, "400 °C": {"free_energy_of_reaction_eV": -0.61}, "900 °C": {"free_energy_of_reaction_eV": 0.22}}}, "doubts": ["It isn't known whether the film goes back to what it was once the gas is taken away."]}, {"cell": 1, "atoms_M_and_X": [16, 68], "chosen_for": "being typical", "no_result": "r²SCAN+rVV10 gave no result here. The search hadn't ended after 52 DFT calculations."}, {"cell": 1, "atoms_M_and_X": [18, 93], "chosen_for": "a low top", "no_result": "r²SCAN+rVV10 gave no result here. The search hadn't ended after 32 DFT calculations."}, {"cell": 1, "atoms_M_and_X": [20, 79], "chosen_for": "being typical", "no_result": "r²SCAN+rVV10 gave no result here. The search hadn't ended after 33 DFT calculations."}, {"cell": 2, "atoms_M_and_X": [3, 45], "chosen_for": "being typical", "no_result": "r²SCAN+rVV10 gave no result here. The search hadn't ended after 46 DFT calculations."}, {"cell": 2, "atoms_M_and_X": [7, 80], "chosen_for": "a low top", "outcome": "Once put beside the bond, the molecule falls apart with no barrier. It was let go from a structure that the potential had relaxed with the molecule held together, which is no minimum, and which r²SCAN+rVV10 at 400 eV puts about 0.4 eV under the free gas. M and X stay bonded in the products.", "over_the_free_gas_and_the_bare_film_eV": {"products": {"r²SCAN+rVV10": -0.62, "r²SCAN": -0.34, "rev-vdW-DF2": -0.39, "PBE0-D3(BJ)": -0.57}}, "r²SCAN+rVV10": {"zero-point_energies_to_add_eV": {"products": 0.12}, "bare_film": {"M's_neighbours_Å": "O 2.03, O 2.05, O 2.07, O 2.10, O 2.12, O 2.22", "X's_neighbours_Å": "Hf 2.03, La 2.48, La 2.52, La 2.96", "angles_at_X_from_M_degrees": [87, 95, 96], "distances_Å": {"M–X": 2.03}, "Bader_charges": {"M": 2.57, "X": -1.36}, "gap_at_Γ_eV": {"r²SCAN+rVV10": 4.23, "PBE0-D3(BJ)": 6.05}}, "products": {"distances_Å": {"M–X": 2.35, "M–Y": 2.25, "Y–H": 1.91, "X–H": 0.97}, "Bader_charges": {"M": 2.62, "X": -1.32, "Y": -1.35, "H": 0.6}, "Y's_neighbours_Å": "H 0.98, Hf 2.25, La 2.59, La 2.75", "other_bonds_changed": {"made": {"Hf–O(X)": 1, "La–O(Y)": 2}, "parted": {"La–O": 1}}, "gap_at_Γ_eV": {"r²SCAN+rVV10": 4.18, "PBE0-D3(BJ)": 6.05}}, "atoms_about_M_in_the_products_Å": "Hf(M) 0.00 0.00 0.00; O 1.35 -1.21 0.91; O 1.67 1.08 -0.49; O -1.57 1.26 -0.63; O 0.19 -0.52 -2.11; O(Y) -1.50 -0.86 1.43; O -0.21 1.40 1.76; O(X) -1.27 -1.85 -0.71; H(H) -1.76 -2.17 0.07; H -1.43 -1.00 2.40; La -2.95 -0.44 -1.83; La 0.24 -2.93 1.95; La -2.92 1.31 1.54; Hf -0.02 -2.74 -2.31; O 0.32 -3.98 -0.63; O -1.41 -1.69 -3.67; O -1.29 -2.16 3.74; O -2.09 -4.29 1.90", "rates": {"25 °C": {"free_energy_of_reaction_eV": -0.05}, "400 °C": {"free_energy_of_reaction_eV": 0.58}, "900 °C": {"free_energy_of_reaction_eV": 1.38}}}, "doubts": ["It isn't known whether the film goes back to what it was once the gas is taken away."]}, {"cell": 2, "atoms_M_and_X": [16, 49], "chosen_for": "a low top", "no_result": "r²SCAN+rVV10 gave no result here. The search hadn't ended after 21 DFT calculations."}, {"cell": 2, "atoms_M_and_X": [17, 96], "chosen_for": "being typical", "no_result": "r²SCAN+rVV10 gave no result here. The search hadn't ended after 17 DFT calculations."}, {"cell": 2, "atoms_M_and_X": [19, 98], "chosen_for": "being typical", "outcome": "With the bond already open, the molecule falls apart. It was let go from a structure that the potential had relaxed with the molecule held together, which is no minimum, and which r²SCAN+rVV10 at 400 eV puts about 0.6 eV over the free gas. ", "over_the_free_gas_and_the_bare_film_eV": {"products": {"r²SCAN+rVV10": -0.54, "r²SCAN": -0.29, "rev-vdW-DF2": -0.28, "PBE0-D3(BJ)": -0.64}}, "r²SCAN+rVV10": {"zero-point_energies_to_add_eV": {"products": 0.12}, "bare_film": {"M's_neighbours_Å": "O 1.98, O 2.06, O 2.09, O 2.09, O 2.22, O 2.27", "X's_neighbours_Å": "Hf 2.06, Hf 2.27, La 2.62, La 2.79", "angles_at_X_from_M_degrees": [90, 97, 171], "distances_Å": {"M–X": 2.27}, "Bader_charges": {"M": 2.55, "X": -1.36}, "gap_at_Γ_eV": {"r²SCAN+rVV10": 4.23, "PBE0-D3(BJ)": 6.05}}, "products": {"distances_Å": {"M–X": 3.09, "M–Y": 2.22, "Y–H": 2.26, "X–H": 1.01}, "Bader_charges": {"M": 2.56, "X": -1.38, "Y": -1.34, "H": 0.63}, "Y's_neighbours_Å": "H 0.97, Hf 2.22, Hf 2.37, La 2.59", "other_bonds_changed": {"made": {"Hf–O": 1, "Hf–O(Y)": 1, "La–O": 3, "La–O(Y)": 1, "La–O(X)": 1}, "parted": {"La–O": 4, "La–O(X)": 1}}, "gap_at_Γ_eV": {"r²SCAN+rVV10": 4.32, "PBE0-D3(BJ)": 6.22}}, "atoms_about_M_in_the_products_Å": "Hf(M) 0.00 0.00 0.00; O 0.18 1.09 -1.64; O -0.37 0.87 1.83; O 1.25 -1.38 -0.91; O -2.03 -0.25 -0.47; O -0.52 -1.84 0.98; O(Y) 1.95 0.54 0.92; H(H) 0.30 2.06 1.23; H 2.55 -0.23 0.85; O(X) 0.58 2.92 0.80; Hf 1.09 0.21 3.11; O 1.71 -1.77 2.42; La -0.39 3.54 -1.43; La 4.25 1.50 0.24; O 4.42 -0.64 1.10; O 3.10 0.03 3.41; Hf 2.34 4.07 0.97; La -0.69 3.70 3.04; O 1.18 5.18 -0.28; O 1.43 4.78 2.55", "rates": {"25 °C": {"free_energy_of_reaction_eV": 0.04}, "400 °C": {"free_energy_of_reaction_eV": 0.7}, "900 °C": {"free_energy_of_reaction_eV": 1.55}}}, "doubts": ["It isn't known whether the film goes back to what it was once the gas is taken away."]}, {"cell": 2, "atoms_M_and_X": [20, 83], "chosen_for": "low products", "no_result": "r²SCAN+rVV10 gave no result here. The search hadn't ended after 26 DFT calculations."}, {"cell": 2, "atoms_M_and_X": [20, 87], "chosen_for": "a low top", "no_result": "r²SCAN+rVV10 gave no result here. The search hadn't ended after 38 DFT calculations."}], "run_times": ["a relaxation of the film alone, in VASP, with no result: 7,528 s on 16 vCPUs (Intel Xeon).", "r²SCAN+rVV10 relaxation of the film alone, in VASP, 2 runs (110 atoms): 914 to 8,326 s each on 16 vCPUs (AMD EPYC).", "a search for the reaction's paths with the learned potential PET-MAD and D3(BJ), 2 runs (113 atoms): 7,502 to 9,390 s each on 8 vCPUs (AMD EPYC).", "r²SCAN+rVV10 search for the saddle and its two sides, in VASP, with the learned potential PET-MAD choosing the steps, 12 runs (113 atoms): 2,342 to 31,025 s each on 16 vCPUs (AMD EPYC, Intel Xeon).", "r²SCAN+rVV10 relaxation of the products, in VASP, with the learned potential PET-MAD choosing the steps, 12 runs (113 atoms): 972 to 22,446 s each on 16 vCPUs (AMD EPYC, Intel Xeon).", "single points in r²SCAN+rVV10, then rev-vdW-DF2, then r²SCAN, then PBE0-D3(BJ), in VASP, 6 runs (3 to 113 atoms): 158 to 18,524 s each on 16 vCPUs (AMD EPYC, Intel Xeon).", "r²SCAN+rVV10 vibrations of the reacting atoms, by finite differences, in VASP, 6 runs (110 to 113 atoms): 3,096 to 27,633 s each on 16 vCPUs (AMD EPYC, Intel Xeon).", "single points with other spins, in VASP, with no result as it passed its time limit, 2 runs: 10,804 s each on 16 vCPUs (AMD EPYC).", "r²SCAN+rVV10 single points with no spin, opposed spins and as a triplet, in VASP, 2 runs (113 atoms): 2,210 to 8,169 s each on 32 vCPUs (AMD EPYC, Intel Xeon).", "r²SCAN+rVV10 relaxation of the film once the gas is taken out, in VASP, with the learned potential PET-MAD choosing the steps, 3 runs (110 atoms): 8,247 to 19,674 s each on 16 vCPUs (AMD EPYC, Intel Xeon).", "r²SCAN+rVV10 single points with no spin, opposed spins and as a triplet, in VASP (113 atoms): 3,089 s on 16 vCPUs (AMD EPYC).", "r²SCAN+rVV10 relaxation and vibrations of the free gas, in VASP (3 atoms): 507 s on 16 vCPUs (Intel Xeon)."]}